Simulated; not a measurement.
{"formula": "Li2AgBiCl6", "space_group": "R3", "property": "relaxed structure and formation energy", "method": {"name": "r²SCAN", "program": "dft", "known_error": "On oxides and halides in our tests, it missed measured formation enthalpies by 0.07 eV per atom and volumes by 1% on average. Its competing phases and elements may have used any of our builds. Put on one zero, their energies agreed within 0.13 meV per atom in nine of ten, but about one magnetic run in fifty ended in another state."}, "notes": ["A learned potential took the relaxation's first steps, and DFT finished it. No distortion of lower symmetry was looked for, except any that an order of spins or orbitals brings, so the crystal may be unstable against one.", "The values with spin–orbit coupling rest on a further run, with no atom moved. All the others leave it out. In our tests on four compounds of Pb, formation energies lay 0.12 eV per atom below measured enthalpies on average without the coupling, and 0.03 below with it.", "The hull is built from a list of measured and predicted phases of these elements, in the same method. Most of those were relaxed by a learned potential and then loosely by DFT, which in a few left the potential's cell as it was.", "In our tests the cohesive energies of 22 transition metals missed by 0.4 eV per atom on average, and a compound carries its elements' errors in proportion.", "Without spin–orbit coupling, which lowers free atoms of Tl, Pb, Bi and Po, the cohesive energy is too high.", "A label such as Li1 counts that element's sites, in the structure's order.", "The formation energy is relative to bcc Li, fcc Ag, rhombohedral Bi and Cl₂ molecules.", "Our list of phases has no other structure of this formula, so none was compared.", "r²SCAN puts Cu's and Ag's filled d levels too high, so such a compound's gap is typically 1 to 2 eV too narrow, and can close.", "With spin–orbit coupling a gap in r²SCAN is usually too narrow, so it needn't be nearer the real one than the gap without."], "structure": {"cell": {"a": 6.672, "c": 18.049}, "sites": [["Li", "3a", 0, 0, 0], ["Li", "3a", 0, 0, 0.486], ["Ag", "3a", 0, 0, 0.2015], ["Bi", "3a", 0, 0, 0.6869], ["Cl", "9b", 0.0087, 0.6329, 0.2562], ["Cl", "9b", 0.0126, 0.3723, 0.7561]], "relaxed_in": "r²SCAN", "before_relaxation": {"source": "a calculated one from the Alexandria database", "space_group": "R3", "cell": {"a": 6.734, "c": 18.365}, "sites": [["Li", "3a", 0, 0, 0], ["Li", "3a", 0, 0, 0.484], ["Ag", "3a", 0, 0, 0.1993], ["Bi", "3a", 0, 0, 0.685], ["Cl", "9b", 0.0093, 0.6348, 0.2565], ["Cl", "9b", 0.0139, 0.3682, 0.756]]}}, "values": {"formation_energy_eV_per_atom": -1.415, "energy_above_hull_meV_per_atom": 2, "cohesive_energy_eV_per_atom": 3.02, "band_gap_eV": 3.41, "gap_is_direct": false, "least_direct_gap_eV": 3.65, "density_g_per_cm3": 3.89, "volume_Å3_per_atom": 23.2, "magnetic_order": "none", "formation_energy_with_spin_orbit_eV_per_atom": -1.37, "band_gap_with_spin_orbit_eV": 2.62, "least_direct_gap_with_spin_orbit_eV": 2.71, "dimensions_of_bonding": 3, "is_polar": true, "nearest_neighbours_Å": {"Li–Cl": 2.47, "Ag–Cl": 2.67, "Bi–Cl": 2.71}, "neighbours": {"Li1": "6 Cl (3 at 2.57 and 3 at 2.61 Å) [LiCl₆ octahedron, angles 86 to 93°]", "Li2": "6 Cl (3 at 2.47 and 3 at 2.78 Å) [LiCl₆ octahedron, uneven bonds, angles 80 to 100°]", "Ag": "6 Cl (3 at 2.67 and 3 at 2.89 Å) [AgCl₆ octahedron, angles 76 to 107°]", "Bi": "6 Cl (3 at 2.71 and 3 at 2.74 Å) [BiCl₆ octahedron, angles 82 to 101°]", "Cl1": "2 Li at 2.57 and 2.78 Å, 1 Ag at 2.67 Å and 1 Bi at 2.71 Å", "Cl2": "2 Li at 2.47 and 2.61 Å, 1 Bi at 2.74 Å and 1 Ag at 2.89 Å"}, "shortest_distances_of_other_pairs_Å": {"Li–Bi": 3.63, "Li–Ag": 3.64}, "lowest_mixture_of_other_formulas": [{"formula": "BiCl3", "space_group": "Cmc2_1", "share_of_atoms": 0.4, "formation_energy_eV_per_atom": -1.15, "structure_is_from": "our own calculations"}, {"formula": "LiCl", "space_group": "Fm-3m", "share_of_atoms": 0.4, "formation_energy_eV_per_atom": -2.071, "structure_is_from": "the Materials Project"}, {"formula": "AgCl", "space_group": "Fm-3m", "share_of_atoms": 0.2, "formation_energy_eV_per_atom": -0.642, "structure_is_from": "the Materials Project"}], "energy_above_that_mixture_meV_per_atom": 2}, "notes_on_the_results": {"notes": ["Through its 6 Cl, Li1 shares a face with 1 Ag, edges with 3 Bi, and corners with 6 Li (Li–Cl–Li 137 to 141°) and 3 Ag. Through its 6 Cl, Li2 shares a face with 1 Bi, edges with 3 Ag, and corners with 6 Li (Li–Cl–Li 137 to 141°) and 3 Bi. Through its 6 Cl, Ag shares a face with 1 Li, edges with 3 Li, and corners with 3 Li and 6 Bi. Through its 6 Cl, Bi shares a face with 1 Li, edges with 3 Li, and corners with 3 Li and 6 Ag.", "No moments survive from a start with parallel spins.", "The band gap is indirect, from the zone-boundary point k = (0, 0.5, 1) to the zone-boundary point k = (0, 0, 1.5). The least direct gap lies at a point near k = (0, 0, 1.17). Here k is in the reciprocal axes of the conventional cell."]}, "run_times": {"relaxation_and_ground_state": ["The learned potential PET-MAD, first guess at the structure, which DFT may not use (10 atoms): 9 s on 4 vCPUs (Intel Xeon).", "r²SCAN single point, 3 runs (10 atoms): from 4 s (3×3×3 k-mesh) to 13 s (196 k-points) on 4 vCPUs (Intel Xeon), summing to 27 s.", "r²SCAN relaxation (10 atoms, 50 k-points, 5 steps): 9 s on 4 vCPUs (Intel Xeon).", "r²SCAN single point with band energies, 2 runs (10 atoms, 50 k-points): 11 s (bands at 41 k-points) and 12 s (bands at 17 k-points) on 4 vCPUs (Intel Xeon).", "r²SCAN+SOC single point with band energies, 2 runs (10 atoms, 3×3×3 k-mesh): 6 s (bands at 10 k-points) and 6 s (with a search for the band edges over many further k-points) on 16 vCPUs (Intel Xeon).", "Together these used 7.7 vCPU-minutes."]}}